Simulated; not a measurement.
{"formula": "Cs2HfBr6", "space_group": "Fm-3m", "property": "Bader charges", "method": {"name": "r²SCAN+rVV10, with Bader's analysis of the density", "program": "our DFT code", "known_error": "In our tests on over 100 crystals, our DFT code's and VASP's mean charges of an element differed by 0.01 e in the median, and by about 0.3 e at most, in perchlorates, where our DFT code's match a calculation with all the electrons."}, "notes": ["A Bader charge is not an oxidation state: in a salt it's usually smaller, and in an alloy it also counts how the atoms share the space.", "Our own script averages the atoms' charges, and gives any maximum of the density on a bond between two like atoms of a non-metal or metalloid to those atoms.", "The values leave out spin–orbit coupling.", "The remaining notes are on the crystal's structure and ground state.", "The gap of a halide in r²SCAN+rVV10 is typically 25 to 35% too narrow, by our tests.", "With spin–orbit coupling a gap in r²SCAN+rVV10 is usually too narrow, so it needn't be nearer the real one than the gap without."], "values": {"mean_charges_e": {"Cs": 0.86, "Hf": 2.33, "Br": -0.67}, "mean_basin_volumes_Å3": {"Cs": 37.2, "Hf": 12.4, "Br": 37.4}}, "structure": {"cell": {"a": 10.764}, "sites": [["Cs", "8c", 0.25, 0.25, 0.25], ["Hf", "4a", 0, 0, 0], ["Br", "24e", 0.2427, 0, 0]], "relaxed_in": "r²SCAN+rVV10", "starting_structure": "a calculated one from the Materials Project"}, "ground_state": {"method": "r²SCAN+rVV10", "program": "our DFT code", "energy_above_hull_meV_per_atom": 0, "magnetic_order": "none"}, "run_times": {"this_property": ["Our DFT code, r²SCAN+rVV10 single point with Bader charges (9 atoms, 5×5×5 k-mesh): 18 s on 4 vCPUs (Intel Xeon)."]}}